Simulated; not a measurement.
{"formula": "ReIr2", "space_group": "Cmcm", "property": "orbital make-up of the electronic states", "method": {"name": "r²SCAN, with Löwdin's projections of the states", "program": "our DFT code", "known_error": "In our tests on 61 crystals, our DFT code and VASP agreed within 0.05 eV on a centre and 1 point on a share nine times in ten, but another choice of orbitals often changes a share by 10 to 60% of itself, and typically moves a centre by 0.1 eV, or by 0.3 for an early metal's d and 0.7 for a metal's p."}, "notes": ["Our DFT code projects the states on free atoms' orbitals, made orthogonal by Löwdin's method, and our own script averages over energy, so counts and shares are approximate.", "A shell's centre is the mean energy of the middle 80% of its filled states, over all its element's atoms, and its marks are the means around their 10% and 90% points. Its count includes its share of the bonds, so a formally empty shell has one too.", "Energies are from the Fermi level, and states are counted down to −12 eV. A shell may have gaps between its marks, so its centre is a mean and needn't be a level. Weight in a distant band can pull a mark far out, and the centre too.", "Densities of states are of both spins, and are converged to about 5%, except beside narrow peaks and in dips. Those at the Fermi level are averaged over about 0.1 eV, so beside a steep edge they take in its tail.", "The rest of the states lies in shells that aren't named, such as most elements' outer s, or in no orbital, as between the atoms. Most metals' empty p shells aren't projected on, so their neighbours' counts and shares take in part of that weight.", "These states are calculated without spin–orbit coupling, which would split Ir 5d and Re 5d."], "values": {"filled_shells": {"Re 5d": {"electrons_per_atom": 5.9, "centre_eV": -3.91, "lower_mark_eV": -7.1, "upper_mark_eV": -1.2}, "Ir 5d": {"electrons_per_atom": 7.8, "centre_eV": -4.16, "lower_mark_eV": -7.1, "upper_mark_eV": -1.2}}, "states_at_the_fermi_level_per_eV_per_atom": 0.51, "mean_states_per_eV_per_atom_in_ranges_from_the_fermi_level": {"−1.5 to 0 eV": 0.65, "−0.3 to 0 eV": 0.52, "0 to 0.3 eV": 0.56, "0 to 1.5 eV": 0.84}, "shares_at_the_fermi_level_percent": {"Ir 5d": 63, "Re 5d": 30, "the rest": 7}, "states_at_the_fermi_level_per_eV_per_atom_of_its_element": {"Re 5d": 0.46, "Ir 5d": 0.48}}, "structure": {"cell": {"a": 2.735, "b": 14.323, "c": 4.366}, "sites": [["Re", "4c", 0, 0.1124, 0.25], ["Ir", "4c", 0, 0.4459, 0.25], ["Ir", "4c", 0, 0.7758, 0.25]], "relaxed_in": "r²SCAN", "starting_structure": "a calculated one from the Alexandria database"}, "ground_state": {"method": "r²SCAN", "program": "our DFT code", "energy_above_hull_meV_per_atom": 0, "magnetic_order": "none"}, "notes_on_the_results": {"notes": ["Within 1.5 eV of the Fermi level the density of states, per eV and atom and averaged over about 0.1 eV, is highest (1.27) at the upper end of that range. Within 1.5 eV of the Fermi level it is lowest (0.51) at the Fermi level."]}, "run_times": {"this_property": ["Our DFT code, r²SCAN single point with density of states (6 atoms, 1,352 k-points, 8,640-point k-mesh for the density of states): 63 s on 16 vCPUs (Intel Xeon)."]}}